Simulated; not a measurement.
{"formula": "NiPSe3", "space_group": "C2/m", "property": "Bader charges", "method": {"name": "r²SCAN+rVV10, with Bader's analysis of the density", "program": "our DFT code", "known_error": "In our tests on over 100 crystals, our DFT code's and VASP's mean charges of an element differed by 0.01 e in the median, and by about 0.3 e at most, in perchlorates, where our DFT code's match a calculation with all the electrons."}, "notes": ["A Bader charge is not an oxidation state: in a salt it's usually smaller, and in an alloy it also counts how the atoms share the space.", "Our own script averages the atoms' charges, and gives any maximum of the density on a bond between two like atoms of a non-metal or metalloid to those atoms.", "The remaining notes are on the crystal's structure and ground state.", "Without a U, the gap in r²SCAN+rVV10 of a compound with moments on an open d shell can be several times too narrow.", "r²SCAN+rVV10 can choose the wrong magnetic order, or give one to a crystal that really has none."], "structure": {"cell": {"a": 6.132, "b": 10.626, "c": 6.886, "beta": 106.75}, "sites": [["Ni", "4g", 0, 0.167, 0], ["P", "4i", 0.4456, 0, 0.8339], ["Se", "4i", 0.2284, 0, 0.2413], ["Se", "8j", 0.2465, 0.175, 0.7594]], "relaxed_in": "r²SCAN+rVV10", "starting_structure": "a calculated one from the Materials Project"}, "values": {"mean_charges_e": {"Ni": 0.68, "P": 0.38, "Se": -0.35}, "mean_basin_volumes_Å3": {"Ni": 11.6, "P": 14.7, "Se": 27.1}}, "ground_state": {"method": "r²SCAN+rVV10", "program": "our DFT code", "energy_above_hull_meV_per_atom": 0, "magnetic_order": "antiferromagnetic"}, "run_times": {"this_property": ["Our DFT code, r²SCAN+rVV10 single point with Bader charges (20 atoms, 90 k-points, spin-polarised): 49 s on 16 vCPUs (AMD EPYC)."]}}